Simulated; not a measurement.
{"formula": "Sc4AuCBi", "space_group": "Cmcm", "property": "plasma frequency and Fermi velocity", "method": {"name": "r²SCAN", "program": "The DFT code and BoltzTraP2 26.3.1", "known_error": "In our tests on 28 metals, its plasma frequencies missed the measured ones by 13% in the median and were mostly too high, most of all in the magnets Fe and FeSn, at 1.7 and 2.6 times the measured."}, "notes": ["BoltzTraP2 interpolated the bands from 342 irreducible k-points. The sums over the Fermi surface are at 300 K, without spin–orbit coupling. The plasma frequency is Drude's, unscreened. All electrons are taken to have one mean free path λ, which isn't calculated. Correlations that make electrons heavier are left out."], "structure": {"cell": {"a": 6.348, "b": 14.342, "c": 6.315}, "sites": [["Sc", "4c", 0, 0.08, 0.25], ["Sc", "4c", 0, 0.4021, 0.25], ["Sc", "8d", 0.25, 0.25, 0], ["Au", "4c", 0, 0.884, 0.25], ["C", "4c", 0, 0.2469, 0.25], ["Bi", "4c", 0, 0.6056, 0.25]], "relaxed_in": "r²SCAN", "starting_structure": "a calculated one from the Alexandria database"}, "values": {"plasma_frequency_eV": 1.61, "rms_fermi_velocity_1e5_m_per_s": 2.04, "resistivity_times_mean_free_path_1e-16_ohm_m2": 43.6, "lowest_plasma_frequency_eV": 1.53, "highest_plasma_frequency_eV": 1.74, "resistivity_times_mean_free_path_along_best_axis_1e-16_ohm_m2": 41.0, "resistivity_times_mean_free_path_along_worst_axis_1e-16_ohm_m2": 45.4}, "ground_state": {"method": "r²SCAN", "program": "dft", "energy_above_hull_meV_per_atom": 45, "magnetic_order": "none"}, "notes_on_the_results": {"notes": ["The plasma frequency is 1.74 eV along a, 1.55 along c and 1.53 along b, with a root mean square of 1.61. On their own k-mesh, these sums have 0.49 states per eV and atom at the Fermi level.", "The resistivity times λ is 41.0 × 10⁻¹⁶ Ω m² along b, 44.6 along a and 45.4 along c, with a harmonic mean of 43.6."]}, "run_times": {"this_property": ["r²SCAN single point with band energies, 5 runs (14 atoms, 160 k-points): from 17 s (bands at 58 k-points) to 81 s (bands at 342 k-points) on 16 vCPUs, summing to 3.3 min.", "BoltzTraP2, band interpolation and Boltzmann transport, 3 runs (14 atoms, 7 bands): from 2 s (58 irreducible k-points) to 3 s (342 irreducible k-points) on 4 vCPUs (Intel Xeon), summing to 7 s.", "Together these used 54 vCPU-minutes."]}}